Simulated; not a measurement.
{"formula": "FeSe", "space_group": "Cmme", "property": "relaxed structure and ground state", "method": {"name": "r²SCANh", "program": "dft", "in_general": "The crystal is relaxed with density functional theory in a plane-wave PAW code, using r²SCANh, a hybrid of r²SCAN with a tenth of exact exchange, with spin. DFT starts from a learned potential's guess (PET-MAD or PET-OMat) where that lies near the starting structure, and from the starting structure too where the guess goes far. A few collinear magnetic orders are tried wherever a moment survives, and the relaxation keeps the starting symmetry unless such an order lowers it. All this is at 0 K, for perfectly ordered crystals, without zero-point energy, spin–orbit coupling, a Hubbard U or long-range dispersion forces. Here r²SCAN relaxes each crystal first and searches its magnetic orders. r²SCANh then relaxes it again on a coarser k-mesh, and its energy is corrected to the usual mesh by the change that r²SCAN shows between the two. That leaves an error of about 2 meV per atom in an insulator, and up to 20 in a metal. Where both functionals give a crystal no moments and a gap of over 0.15 eV, and r²SCAN shows that the coarser mesh displaces its structure, that is corrected in the same way."}, "caution": "Some of these results are doubtful; see the notes after them.", "values": {"volume_Å3_per_atom": 22.84, "density_g_per_cm3": 4.9, "formation_energy_eV_per_atom": -0.518, "band_gap_eV": 1.54, "least_direct_gap_eV": 1.54, "magnetic_order": "antiferromagnetic", "net_spin_moment_μB_per_formula_unit": 0.0, "largest_atomic_spin_moment_μB": 3.28}, "structure": {"cell": {"a": 5.432, "b": 5.803, "c": 5.798}, "sites": [["Fe", "4a", 0.25, 0, 0], ["Se", "4g", 0, 0.25, 0.2479]], "relaxed_in": "r²SCANh", "starting_structure": "a measured one from the Crystallography Open Database", "before_relaxation": {"space_group": "P4/nmm", "origin_choice": 2, "cell": {"a": 3.774, "c": 5.522}, "sites": [["Fe", "2a", 0.75, 0.25, 0], ["Se", "2c", 0.25, 0.25, 0.2653]]}}, "measured": ["Measured at 295 K, in space group P4/nmm: a = 3.774 Å and c = 5.522 Å (Greenfield et al., Chemistry of Materials, 2014; COD 4002152). The relaxed volume is 16.2% larger. The relaxed crystal is less symmetric than the measured one: its cell's shape differs by strains of up to 3.4%, and its atoms are displaced by up to 0.10 Å."], "notes_on_the_results": {"notes": ["Relaxed FeSe: space group Cmme, 4 atoms in the primitive cell, 22.84 Å³ per atom, 4.90 g/cm³", "The crystal began in space group P4/nmm with 4 atoms in the primitive cell, and lost some of that symmetry.", "Neighbours: Fe has 4 Se at 2.45 Å and 4 Fe (2 at 2.72 and 2 at 2.90 Å) [FeSe₄ tetrahedron]. Se has 4 Fe at 2.45 Å.", "The strongest bonds, judged by their lengths, form layers, and the shortest contact between those is Se–Se at 3.99 Å.", "DFT ends in this structure both from the starting structure and from a learned potential's guess. Those two relaxations were in r²SCAN, from whose result r²SCANh went on.", "Formation energy: −0.518 eV per atom, from ferromagnetic bcc Fe (space group Im-3m) and trigonal Se (space group P3_121).", "Magnetism: antiferromagnetic, with no net moment. Spins are parallel out to 2.72 Å, and opposed in all of the Fe–Fe pairs at 2.90 Å and in all at 3.97 Å. The moments within atomic spheres, whose radii are about 0.4 of each atom's shortest bond and so grow with it, are Fe ±3.28 μB. r²SCAN searched the magnetic orders from 19 collinear starts, and its best with opposed spins was then relaxed in r²SCANh, as were parallel spins. In r²SCANh it lies 304 meV per Fe below them, give or take 40 on these k-meshes. Only one of the two has a gap, so they may differ in the state of their orbitals and not just in the coupling of their spins. So that difference isn't given as the energy between orders. In r²SCAN itself, the best order with opposed spins lies 336 meV per Fe below parallel spins. The parallel state has little or no gap there.", "r²SCAN had relaxed the crystal to 22.28 Å³ per atom.", "In our tests HSE06 gave gaps of over 1 eV to several magnetic chalcogenides of V to Ni that may really be metals. So this one's gap may be false too, and its energy and structure are less sure than usual.", "Band gap (r²SCANh): 1.54 eV, direct. That is in the zone of the magnetic cell, which is twice as large as the crystal's primitive cell and folds its bands. On this structure r²SCAN's gap is 0.77 eV, and its least direct gap is 0.80 eV."], "on_the_method": {"caveats": ["In our tests HSE06 gave gaps of over 1 eV to several magnetic chalcogenides of V to Ni that may really be metals. So this one's gap may be false too, and its energy and structure are less sure than usual."]}}, "run_times": {"this_calculation": ["r²SCAN single point, 42 runs: from 4 s (4 atoms, 384 k-points, spin-polarised, light settings) to 24 s (8 atoms, 200 k-points, spin-polarised, light settings) on 4 vCPUs, summing to 7.2 min.", "r²SCAN single point, 9 runs (spin-polarised, light settings): from 7 s (16 atoms, 100 k-points) to 26 s (16 atoms, 128 k-points) on 16 vCPUs, summing to 2.2 min.", "r²SCAN relaxation, 8 runs (4 atoms): from 8 s (150 k-points, spin-polarised, 4 steps) to 18 s (490 k-points, spin-polarised, 13 steps) on 4 vCPUs (AMD EPYC), summing to 93 s.", "r²SCAN relaxation, 24 runs (spin-polarised): from 4 s (8 atoms, 96 k-points, 2 steps) to 72 s (8 atoms, 600 k-points, 6 steps) on 16 vCPUs, summing to 8.4 min.", "r²SCAN single point (16 atoms, 96 k-points, spin-polarised, light settings): 47 s on 16 vCPUs (Intel Xeon).", "r²SCANh single point, 2 runs (8 atoms, spin-polarised): 10 s (48 k-points) and 27 s (64 k-points) on 16 vCPUs (AMD EPYC).", "PBEsol+U single point, 2 runs (spin-polarised): 2 s (4 atoms, 32 k-points) and 3 s (8 atoms, 16 k-points) on 4 vCPUs (AMD EPYC).", "r²SCANh single point, 3 runs (spin-polarised): from 50 s (4 atoms, 128 k-points) to 79 s (8 atoms, 64 k-points) on 16 vCPUs (AMD EPYC), summing to 3.2 min.", "PBEsol+U search for the lowest filling of the orbitals (4 atoms, 32 k-points, spin-polarised, light settings): 25 s on 4 vCPUs (AMD EPYC).", "PBEsol+U single point (4 atoms, 32 k-points, spin-polarised): 2 s on 4 vCPUs (AMD EPYC).", "r²SCANh relaxation (8 atoms, 64 k-points, spin-polarised, 7 steps): 85 s on 16 vCPUs (AMD EPYC).", "r²SCANh relaxation (4 atoms, 128 k-points, spin-polarised, 7 steps): 3.4 min on 16 vCPUs (AMD EPYC).", "r²SCAN single point with band energies (8 atoms, 240 k-points, bands at 117 k-points, spin-polarised): 15 s on 16 vCPUs (Intel Xeon).", "r²SCAN single point with band energies (8 atoms, 240 k-points, bands at 26 k-points, spin-polarised): 15 s on 4 vCPUs (AMD EPYC).", "r²SCANh single point with band energies (8 atoms, 48 k-points, bands at 4 k-points, spin-polarised): 38 s on 16 vCPUs (Intel Xeon).", "Together these used 6.2 vCPU-hours."]}}